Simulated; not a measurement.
{"formula": "BaCo8P4", "space_group": "I4/m", "property": "orbital make-up of the electronic states", "method": {"name": "r²SCAN, with Löwdin's projections of the states", "program": "our DFT code", "known_error": "In our tests on 61 crystals, our DFT code and VASP agreed within 0.05 eV on a centre and 1 point on a share nine times in ten, but another choice of orbitals often changes a share by 10 to 60% of itself, and typically moves a centre by 0.1 eV, or by 0.3 for an early metal's d and 0.7 for a metal's p."}, "notes": ["Our DFT code projects the states on free atoms' orbitals, made orthogonal by Löwdin's method, and our own script averages over energy, so counts and shares are approximate.", "A shell's centre is the mean energy of the middle 80% of its filled states, over all its element's atoms, and its marks are the means around their 10% and 90% points. Its count includes its share of the bonds, so a formally empty shell has one too.", "Energies are from the Fermi level, and states are counted down to −12 eV, or −17 for Ba 5p and P 3p. A shell may have gaps between its marks, so its centre is a mean and needn't be a level. Weight in a distant band can pull a mark far out, and the centre too.", "Densities of states are of both spins, and are converged to about 5%, except beside narrow peaks and in dips. Those at the Fermi level are averaged over about 0.1 eV, so beside a steep edge they take in its tail.", "The rest of the states lies in shells that aren't named, such as most elements' outer s, or in no orbital, as between the atoms. Most metals' empty p shells aren't projected on, so their neighbours' counts and shares take in part of that weight.", "The empty d shell of Ba is projected on for the shares, and not for the counts.", "The d shell of Ba is wide enough to take in part of the neighbours' states, so its weight at the Fermi level can be too high.", "These states are calculated without spin–orbit coupling, which would split Ba 5p.", "The remaining notes are on the crystal's structure and ground state.", "r²SCAN puts the magnetic metals Cr, Fe and Co too low in energy beside many of their compounds, so one that has been made can seem unstable, most of all where that element is among its competing phases.", "r²SCAN can give a metal moments that are too large, or that the real one lacks, and can choose the wrong order."], "caution": "The crystal's structure or ground state is in some doubt; see the notes after the results.", "structure": {"cell": {"a": 9.766, "c": 3.605}, "sites": [["Ba", "2a", 0, 0, 0], ["Co", "8h", 0.0109, 0.3765, 0], ["Co", "8h", 0.2337, 0.6556, 0], ["P", "8h", 0.2291, 0.4203, 0]], "relaxed_in": "r²SCAN", "starting_structure": "a calculated one from the Open Quantum Materials Database"}, "values": {"filled_shells": {"Ba 5p": {"electrons_per_atom": 6.0, "centre_eV": -13.35, "lower_mark_eV": -14.2, "upper_mark_eV": -11.6}, "Co 3d": {"electrons_per_atom": 7.9, "centre_eV": -2.11, "lower_mark_eV": -4.7, "upper_mark_eV": -0.6}, "P 3p": {"electrons_per_atom": 3.9, "centre_eV": -4.96, "lower_mark_eV": -6.9, "upper_mark_eV": -2.0}}, "states_at_the_fermi_level_per_eV_per_atom": 0.63, "mean_states_per_eV_per_atom_in_ranges_from_the_fermi_level": {"−1.5 to 0 eV": 1.36, "−0.3 to 0 eV": 0.68, "0 to 0.3 eV": 0.6, "0 to 1.5 eV": 0.62}, "shares_at_the_fermi_level_percent": {"Co 3d": 79, "P 3p": 10, "Ba 5d": 3, "the rest": 8}, "states_at_the_fermi_level_per_eV_per_atom_of_its_element": {"Ba 5d": 0.27, "Co 3d": 0.81, "P 3p": 0.21}}, "ground_state": {"method": "r²SCAN", "program": "our DFT code", "energy_above_hull_meV_per_atom": 78, "magnetic_order": "antiferromagnetic", "kind_of_order_is_decided_in_this_method": false}, "notes_on_the_results": {"notes": ["Within 1.5 eV of the Fermi level the density of states, per eV and atom and averaged over about 0.1 eV, is highest (1.89) at −1.30 eV. It stays above half of that from −2.38 to −0.38 eV, which reaches beyond those 1.5 eV. Within 1.5 eV of the Fermi level it is lowest (0.40) at the upper end of that range.", "The remaining notes are on the crystal's structure and ground state.", "The magnetic order is undecided, since the lowest states are too close to rank with confidence."]}, "run_times": {"this_property": ["Our DFT code, r²SCAN single point with density of states, 2 runs (26 atoms, 160 k-points, 882-point k-mesh for the density of states, spin-polarised): 3.6 to 3.9 min each on 16 vCPUs (AMD EPYC).", "Of these, the runs added for the analysis of the shells (methods run: r²SCAN) used 62 vCPU-minutes.", "Of these, the runs added for the analysis of the Fermi level (methods run: r²SCAN) used 57 vCPU-minutes.", "A calculation may also rest on runs that weren't added for it."]}}